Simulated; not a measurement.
{"material": "amorphous In₅₂Zn₄₈ oxide", "family": "amorphous oxide semiconductors", "design": {"base": "In", "second": "Zn", "second_percent": 48, "third": null, "third_percent": 0, "fourth": null, "fourth_percent": 0}, "nominal_atomic_percent": {"In": 23.01, "O": 55.75, "Zn": 21.24}, "method": "One cell of this glass, which learned potentials quenched from the melt and DFT then relaxed. One cell's values scatter about the glass's. Springs kept the hot anions from pairing. So fast a quench leaves more disorder than a real glass has, and the composition may really crystallise or unmix. VASP then calculated the cells in r²SCAN+rVV10 at one k-point, without spin. A cell counts as relaxed if no force is over 0.15 eV/Å. A learned potential proposes how the ions follow a strain or a field, and directions in which it slides are pinned. That can leave one cell's modulus a fifth too high. The moduli are Voigt's averages, an upper bound. Neighbours are counted within 1.32 times the cation's usual distance to its three nearest anions, and their means are over the cations. The mean bond length averages each kind of bond's median. The formation energy is from the elements' crystals and molecules, whose runs had their own cutoff and k-meshes, with no correction. The electrons' responses are plain r²SCAN's. ε∞ is from our DFT code, by perturbation theory on a 3×3×3 mesh, with the cells as VASP had relaxed them. The ions' part of κ is VASP's, with Born charges from a finite field at one k-point. The spectrum is VASP's, of independent electrons on a 3×3×3 mesh, with the empty bands raised by HSE06's shift. Tauc's line is fitted where α is 30,000 to 200,000 per cm, and no gap is given where it ends well below the cells' lowest transitions. The index is at 633 nm, from our DFT code's ε∞, with that spectrum's dispersion.", "check_against_measurements": {"summary": "Against measurements on dense films and bulk glasses of oxides and oxynitrides, this method's mean error, and its root-mean-square error in a change, were: density 1% low and 5% (45 cases); Young's modulus 18% low and 21% (29 cases); index 1% high and 3% (34 cases); dielectric constant κ 3% low and 37% (76 cases); Tauc gap 13% low and 23% (31 cases, and 1 with no value). Over amorphous materials of all sorts, they were 1% high and 2% for 50 bond lengths, and 1% high and 13% for 53 coordination numbers. No formation energy or thermal conductivity was compared. Those cases had ε∞ from VASP's finite field at one k-point, so the index and κ with our DFT code's ε∞ haven't been compared with measurements.", "properties": {"density": {"bar": "met", "least_change_taken_as_resolved": "12%"}, "Young's modulus": {"bar": "missed, with an error in a change of 21% (23% among films), against a bar of 11% and 64% for predicting no change", "least_change_taken_as_resolved": "26%"}, "refractive index": {"bar": "missed, with an error in a change of 4.1% among films, against a bar of 3.5% and 19% for predicting no change", "least_change_taken_as_resolved": "7%"}, "dielectric constant κ": {"bar": "missed, with an error in a change of 37% (45% among films), against a bar of 15% and 90% for predicting no change", "least_change_taken_as_resolved": "57%"}, "mean bond length": {"bar": "missed, with an error in a change of 2.7% among films, against a bar of 2% and 22% for predicting no change", "least_change_taken_as_resolved": "4%"}, "mean coordination number": {"bar": "missed, with an error in a change of 13% (15% among films), against a bar of 10% and 69% for predicting no change", "least_change_taken_as_resolved": "17%"}}}, "atoms_in_the_cell": {"In": 24, "O": 58, "Zn": 22}, "density_g_per_cm3": 6.455, "youngs_modulus_gpa": 105.159, "mean_coordination": 5.022, "mean_bond_length_angstrom": 2.095, "formation_energy_ev_per_atom": -1.666, "static_dielectric_constant": 15.062, "refractive_index": 2.238, "bulk_modulus_gpa": 106.613, "shear_modulus_gpa": 39.367, "electronic_dielectric_constant": 4.599, "hse06_gap_between_levels_at_gamma_ev": 2.013, "failures": [], "structure_from_the_learned_potential": {"cubic_cell_side_angstrom": 11.001, "positions_angstrom": {"In": [[3.367, 9.82, 9.76], [10.001, 7.643, 6.173], [5.098, 4.928, 6.954], [8.767, 3.2, 1.014], [3.57, 4.145, 3.39], [8.728, 1.994, 4.526], [6.012, 10.034, 4.02], [6.7, 9.139, 0.842], [0.763, 8.302, 0.838], [3.415, 9.786, 2.102], [4.573, 6.954, 1.152], [0.082, 0.231, 10.704], [6.669, 4.459, 3.73], [3.042, 1.964, 0.127], [2.86, 5.692, 9.671], [0.954, 8.228, 8.523], [10.962, 10.101, 3.694], [1.909, 6.025, 5.967], [8.716, 6.633, 1.329], [10.124, 5.56, 9.287], [6.644, 6.083, 9.568], [5.577, 2.479, 9.132], [0.319, 0.102, 7.307], [1.123, 4.921, 1.087]], "O": [[4.07, 0.805, 9.597], [8.547, 8.973, 7.33], [9.507, 3.942, 7.914], [8.798, 4.983, 10.967], [10.026, 0.7, 8.93], [1.831, 1.581, 7.276], [4.689, 9.02, 0.276], [10.598, 7.77, 10.065], [2.905, 7.783, 9.066], [3.201, 5.388, 7.598], [8.431, 6.649, 8.721], [4.73, 8.242, 2.808], [10.592, 3.842, 2.059], [1.257, 10.26, 9.122], [0.27, 6.404, 7.533], [3.508, 3.411, 9.551], [2.078, 2.504, 3.612], [5.658, 6.964, 7.782], [7.615, 2.781, 2.723], [6.357, 8.267, 5.008], [4.653, 2.529, 7.063], [1.067, 1.763, 0.638], [9.371, 9.119, 4.681], [1.598, 3.943, 6.191], [8.286, 6.405, 5.881], [6.809, 10.841, 2.198], [0.06, 6.361, 4.793], [7.347, 3.435, 5.524], [7.228, 1.451, 8.454], [0.514, 9.064, 6.691], [10.864, 6.611, 1.799], [6.103, 2.718, 0.222], [2.994, 3.844, 1.305], [2.42, 6.696, 0.744], [6.539, 4.349, 8.322], [5.119, 5.344, 4.964], [5.034, 2.613, 3.826], [10.483, 9.96, 1.322], [3.684, 9.962, 7.401], [1.224, 0.076, 5.106], [7.055, 0.513, 5.127], [9.004, 1.269, 0.404], [4.773, 5.682, 10.462], [9.577, 1.001, 6.287], [8.159, 8.444, 2.25], [10.287, 3.36, 4.81], [1.538, 8.863, 3.004], [9.984, 0.914, 3.169], [3.96, 10.513, 4.186], [4.063, 0.864, 1.676], [0.946, 4.872, 10.012], [5.222, 5.168, 2.292], [3.14, 7.786, 5.763], [7.959, 9.715, 10.355], [2.63, 5.883, 3.878], [6.8, 7.042, 0.415], [8.309, 5.707, 3.195], [2.117, 9.882, 0.488]], "Zn": [[0.471, 2.123, 2.487], [8.837, 8.5, 9.233], [8.001, 7.613, 4.035], [8.967, 2.053, 7.872], [8.022, 4.757, 6.887], [7.111, 7.734, 6.799], [1.178, 7.021, 3.35], [5.884, 2.049, 5.638], [4.106, 8.042, 7.458], [10.752, 4.069, 6.525], [8.45, 10.405, 6.073], [1.324, 2.113, 5.353], [4.528, 7.19, 4.46], [8.136, 0.494, 9.799], [2.619, 9.726, 5.61], [5.995, 1.65, 1.918], [10.066, 4.955, 3.738], [3.552, 1.281, 3.566], [3.618, 0.842, 7.595], [8.81, 10.878, 1.826], [4.928, 4.134, 0.653], [2.576, 3.341, 7.813]]}}, "structure_relaxed_by_dft": {"cubic_cell_side_angstrom": 10.963, "positions_angstrom": {"In": [[3.36, 9.787, 9.718], [9.98, 7.617, 6.137], [5.084, 4.896, 6.949], [8.657, 3.184, 0.972], [3.55, 4.124, 3.378], [8.698, 1.986, 4.508], [5.991, 9.989, 4.014], [6.658, 9.113, 0.859], [0.779, 8.277, 0.824], [3.41, 9.76, 2.097], [4.558, 6.921, 1.16], [0.053, 0.232, 10.658], [6.646, 4.449, 3.731], [3.016, 1.95, 0.126], [2.861, 5.665, 9.645], [0.964, 8.185, 8.476], [10.924, 10.064, 3.668], [1.933, 6.008, 5.93], [8.69, 6.631, 1.328], [10.087, 5.532, 9.257], [6.659, 6.024, 9.568], [5.561, 2.46, 9.107], [0.312, 0.096, 7.267], [1.112, 4.886, 1.085]], "O": [[4.069, 0.807, 9.57], [8.561, 8.945, 7.313], [9.489, 3.931, 7.887], [8.715, 4.978, 10.899], [9.972, 0.682, 8.88], [1.805, 1.579, 7.259], [4.661, 8.978, 0.272], [10.571, 7.726, 10.029], [2.904, 7.753, 9.04], [3.196, 5.38, 7.578], [8.408, 6.63, 8.67], [4.748, 8.229, 2.802], [10.515, 3.83, 2.019], [1.237, 10.21, 9.083], [0.267, 6.358, 7.492], [3.509, 3.403, 9.523], [2.054, 2.51, 3.587], [5.657, 6.921, 7.787], [7.592, 2.775, 2.732], [6.332, 8.24, 5.029], [4.624, 2.532, 7.037], [1.043, 1.766, 0.619], [9.346, 9.087, 4.668], [1.612, 3.941, 6.148], [8.264, 6.381, 5.85], [6.768, 10.813, 2.202], [0.058, 6.316, 4.774], [7.329, 3.419, 5.515], [7.186, 1.427, 8.39], [0.563, 9.021, 6.63], [10.819, 6.59, 1.785], [6.154, 2.722, 0.23], [2.986, 3.828, 1.295], [2.412, 6.668, 0.741], [6.53, 4.311, 8.31], [5.096, 5.317, 4.96], [5.012, 2.595, 3.819], [10.447, 9.915, 1.317], [3.69, 9.925, 7.387], [1.22, 0.096, 5.06], [7.028, 0.508, 5.112], [8.966, 1.253, 0.39], [4.771, 5.657, 10.431], [9.552, 1.003, 6.251], [8.129, 8.442, 2.262], [10.275, 3.336, 4.796], [1.55, 8.837, 2.984], [9.939, 0.906, 3.152], [3.941, 10.465, 4.182], [4.035, 0.873, 1.683], [0.942, 4.845, 9.976], [5.209, 5.15, 2.29], [3.146, 7.76, 5.748], [7.906, 9.673, 10.32], [2.631, 5.874, 3.843], [6.785, 7.024, 0.427], [8.272, 5.688, 3.174], [2.114, 9.876, 0.483]], "Zn": [[0.443, 2.114, 2.467], [8.823, 8.475, 9.214], [7.971, 7.579, 4.038], [8.935, 2.058, 7.834], [7.997, 4.74, 6.864], [7.106, 7.706, 6.811], [1.165, 7.001, 3.331], [5.863, 2.03, 5.635], [4.123, 8.006, 7.44], [10.72, 4.163, 6.479], [8.41, 10.376, 6.066], [1.238, 2.136, 5.317], [4.535, 7.167, 4.448], [8.088, 0.483, 9.749], [2.593, 9.685, 5.592], [5.952, 1.66, 1.958], [10.03, 4.925, 3.697], [3.502, 1.266, 3.59], [3.592, 0.844, 7.56], [8.763, 10.829, 1.827], [4.919, 4.105, 0.651], [2.555, 3.331, 7.779]]}}, "run_times": ["melt and quench on the learned potential PET-MAD-S 1.6, 6 runs (97 to 104 atoms): 8,099 to 9,887 s each on 4 vCPUs (AMD EPYC).", "r²SCAN response to a field in our DFT code, 4 runs (97 to 104 atoms): 29 to 34 s each on one H100."]}